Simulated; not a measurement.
{"formula": "Ag4Ga3", "space_group": "R-3", "property": "plasma frequency and Fermi velocity", "method": {"name": "r²SCAN", "program": "The DFT code and BoltzTraP2 26.3.1", "known_error": "In our tests on 28 metals, its plasma frequencies missed the measured ones by 13% in the median and were mostly too high, most of all in the magnets Fe and FeSn, at 1.7 and 2.6 times the measured."}, "notes": ["BoltzTraP2 interpolated the bands from 3442 irreducible k-points. The sums over the Fermi surface are at 300 K, without spin–orbit coupling. The plasma frequency is Drude's, unscreened. All electrons are taken to have one mean free path λ, which isn't calculated. Correlations that make electrons heavier are left out."], "caution": "The crystal's structure or ground state is in some doubt; see the notes after the results.", "values": {"plasma_frequency_eV": 5.12, "rms_fermi_velocity_1e5_m_per_s": 7.79, "resistivity_times_mean_free_path_1e-16_ohm_m2": 15.6, "lowest_plasma_frequency_eV": 4.87, "highest_plasma_frequency_eV": 5.58, "resistivity_times_mean_free_path_along_best_axis_1e-16_ohm_m2": 13.0, "resistivity_times_mean_free_path_along_worst_axis_1e-16_ohm_m2": 17.2}, "structure": {"cell": {"a": 11.964, "c": 5.862}, "sites": [["Ag", "3a", 0, 0, 0], ["Ag", "3b", 0, 0, 0.5], ["Ag", "18f", 0.0352, 0.2408, 0.3109], ["Ga", "18f", 0.04, 0.228, 0.808]], "relaxed_in": "r²SCAN", "starting_structure": "a calculated one from the Alexandria database"}, "ground_state": {"method": "r²SCAN", "program": "dft", "energy_above_hull_meV_per_atom": 76, "magnetic_order": "none"}, "notes_on_the_results": {"notes": ["The plasma frequency is 4.87 eV in the ab plane and 5.58 along c, with a root mean square of 5.12. On their own k-mesh, these sums have 0.29 states per eV and atom at the Fermi level.", "The resistivity times λ is 17.2 × 10⁻¹⁶ Ω m² in the ab plane and 13.0 along c, with a harmonic mean of 15.6.", "The remaining notes are on the crystal's structure and ground state.", "The crystal's relaxation moved far from the starting structure."]}, "run_times": {"this_property": ["r²SCAN single point with band energies, 13 runs (14 atoms, 224 k-points): from 9 s (bands at 192 k-points) to 70 s (bands at 860 k-points) on 16 vCPUs, summing to 8.4 min.", "BoltzTraP2, band interpolation and Boltzmann transport, 4 runs (14 atoms, 6 bands): from 6 s (62 irreducible k-points) to 12 s (1,128 irreducible k-points) on 4 vCPUs (AMD EPYC), summing to 35 s.", "BoltzTraP2, band interpolation and Boltzmann transport (14 atoms, 6 bands, 3,442 irreducible k-points): 29 s on 32 vCPUs (AMD EPYC).", "Together these used 2.5 vCPU-hours."]}}